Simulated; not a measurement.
{"material": "P4₂/mnm Ti₂N(210) on Fm-3m ThP(100)", "family": "joints between two conductors", "design": {"substrate": "ThP", "film": "Ti2N", "fit": 1}, "method": "One abrupt interface between two stoichiometric slabs in vacuum, at 0 K, with the film strained to the substrate. Indices are on the axes of each space group's standard setting. Each crystal was relaxed beforehand in r²SCAN+rVV10 in VASP. The learned potential PET-MAD ranked its faces and endings, and with D3 chose the arrangement, and but for magnetic metals and some other magnets set the film's thinning and inner displacements and each slab's far face, which DFT holds as they are. r²SCAN+rVV10 in our DFT code (PAW, 480 eV, dipole correction) relaxed up to 6 Å on each side of the interface, and the same atoms of each slab alone, for up to three pairs of endings. The values are those of the pair with the highest work of separation less the cost of its two cuts, which is the potential's less what the bare slabs gain in DFT.", "check_against_measurements": {"summary": "The works were compared with published values for 30 pairs. The 6 pairs of solid elements, whose values rest on estimated surface energies, were 0.27 J/m² off (root mean square), but the 24 of a metal on a carbide, nitride or boride, mostly measured as liquid drops and then raised by 28% (the median by which the solid metals' calculated surface energies exceed their liquids' measured surface tensions), were 1.3 J/m² too high on average, and their differences hardly beat predicting none (1.15 against 1.26 J/m²). The work functions of 41 faces, nearly all of elements, were 0.31 eV off, and 0.11 eV too low on average. Works between other compounds, and the distance, are unchecked. About a fifth of the library was added after this comparison: most of its magnets, ordered alloys and semimetals, every crystal of over 24 atoms, and those with Pr, Nd or a noble gas.", "properties": {"work of separation": {"bar": "missed, with an error in a change of 1.18 J/m², against a bar of 0.45 and 1.44 for predicting no change", "least_change_taken_as_resolved": "1.45 J/m²"}, "contact potential": {"bar": "missed, with an error in a change of 0.41 eV, against a bar of 0.30 and 0.82 for predicting no change", "least_change_taken_as_resolved": "0.45 eV"}}}, "warnings": ["Nothing tests how far the two crystals would react in time, or whether this interface could be grown. Other faces, endings or oxygen contents can give very different values."], "substrate": {"formula": "ThP", "space_group": "Fm-3m", "lattice_lengths_A": [5.854, 5.854, 5.854], "face": "(100)", "cells_in_the_ending": 1, "outer_planes_before_relaxing": "ThP, ThP at 2.9 Å", "on_the_relaxed_bare_face": "each element's outermost atom lies at a depth of 0.0 Å for P and 0.2 Å for Th", "bare_work_function_eV": 2.87}, "film": {"formula": "Ti2N", "space_group": "P4_2/mnm", "lattice_lengths_A": [4.933, 4.933, 3.024], "face": "(210)", "cells_in_the_ending": 1, "outer_planes_before_relaxing": "Ti₂, TiN at 0.6 Å, Ti at 0.9 Å, N at 1.6 Å", "on_the_relaxed_bare_face": "each element's outermost atom lies at a depth of 0.0 Å for Ti and 0.1 Å for N", "note": "The lattice lengths are the unstrained crystal's, and the bare levels the strained film's.", "bare_work_function_eV": 3.98}, "fit": "3 cells of Ti₂N(210) on 6 of ThP(100), with [001] along [01-3], in 102.8 Å² and 156 atoms; the film is strained by +4.3% and −1.5% in the plane and −0.7% along its normal", "values": {"work_of_separation_J_per_m2": 2.36, "shortest_distance_across_A": 2.5, "contact_potential_eV": 1.11}, "standard_errors": {}, "definitions": {"work_of_separation_J_per_m2": "The energy to part the interface into two relaxed slabs, with the film still strained.", "shortest_distance_across_A": "The shortest distance between an atom of the substrate and one of the film.", "contact_potential_eV": "The film's work function less the substrate's, on the bare faces that join."}, "search": ["the learned potential PET-MAD, with D3's dispersion, relaxed 32 placings of 2 pairs of endings, and has a work of separation of 2.65 J/m² for this one", "ThP ends, before relaxing and in one cell of its face, in ThP, ThP at 2.9 Å", "Ti₂N ends, before relaxing and in one cell of its face, in Ti₂, TiN at 0.6 Å, Ti at 0.9 Å, N at 1.6 Å"], "other_endings": ["in the same DFT with Ti₂N ending in N, Ti₂ at 0.8 Å, TiN at 1.2 Å, Ti at 1.6 Å, which ranks 0.44 J/m² behind: contact potential +0.92 eV and work of separation 1.89 J/m², with a bare work function of 3.79 eV for Ti₂N and N–Th nearest across (its joined cell's furthest atom, of N, moved 2.30 Å; less sure, for a rearranged joined cell)"], "bonding": "shortest distance across 2.50 Å (Ti–P, the film's atom first); contacts within 1.17 times their covalent radii and 0.7 Å of both atoms' shortest: Ti–P 12.6 per nm² at 2.50–3.06 Å, N–Th 1.9 per nm² at 2.60–2.61 Å, Ti–Th 10.7 per nm² at 2.93–3.44 Å", "structure": {"cell_A": [[4.14, 8.279, 0.0], [-8.279, 8.279, 0.0], [0.0, 0.0, 35.84]], "symbols": "Th P Th P Th P Th P Th P Th P Th P Th P Th P Th P Th P Th P Th P Th P Th P Th P Th P Th P Th P Th P Th P Th P Th P Th P N Ti Ti N Ti Ti N Ti Ti N Ti Ti N Ti Ti N Ti Ti N Ti Ti N Ti Ti N Ti Ti N Ti Ti N Ti Ti N Ti Ti N Ti Ti N Ti Ti N Ti Ti N Ti Ti N Ti Ti N Ti Ti N Ti Ti N Ti Ti N Ti Ti N Ti Ti N Ti Ti N Ti Ti N Ti Ti N Ti Ti N Ti Ti N Ti Ti N Ti Ti N Ti Ti N Ti Ti N Ti Ti N Ti Ti N Ti Ti N Ti Ti N Ti Ti", "substrate_atoms": 48, "positions_from_the_learned_potential_A": [[-2.06, 6.21, 6.95], [-4.13, 4.14, 6.74], [-4.14, 4.14, 9.74], [-2.07, 6.21, 9.72], [-2.07, 6.21, 12.63], [-4.14, 4.14, 12.59], [-3.89, 4.03, 15.38], [-2.05, 6.31, 16.54], [-2.06, 10.35, 6.95], [-4.13, 8.28, 6.74], [-4.14, 8.28, 9.74], [-2.07, 10.35, 9.72], [-2.07, 10.36, 12.66], [-4.13, 8.27, 12.57], [-4.23, 8.32, 15.33], [-2.14, 10.36, 15.68], [-6.2, 6.21, 6.95], [-4.13, 12.42, 6.74], [-4.14, 12.42, 9.74], [-6.21, 6.21, 9.72], [-6.19, 6.2, 12.7], [-4.14, 12.43, 12.67], [-4.17, 12.52, 15.59], [-5.99, 6.05, 15.92], [-6.2, 10.35, 6.95], [-8.27, 8.28, 6.74], [-8.28, 8.28, 9.74], [-6.21, 10.35, 9.72], [-6.22, 10.35, 12.63], [4.14, 8.27, 12.6], [-3.97, 16.37, 15.42], [-6.33, 10.43, 15.56], [2.08, 6.21, 6.95], [0.01, 4.14, 6.74], [0.0, 4.14, 9.74], [2.07, 6.21, 9.72], [2.06, 6.22, 12.67], [0.01, 4.14, 12.53], [-0.12, 4.24, 15.28], [1.87, 6.25, 15.75], [-2.06, 2.07, 6.95], [0.01, 8.28, 6.74], [0.0, 8.28, 9.74], [-2.07, 2.07, 9.72], [-2.06, 2.07, 12.69], [-0.01, 8.29, 12.64], [-0.02, 8.43, 15.49], [-1.84, 2.05, 16.03], [-4.06, 7.37, 28.99], [-5.6, 8.51, 29.1], [-1.25, 4.06, 29.08], [-7.43, 7.73, 29.04], [-3.74, 5.49, 28.79], [1.68, 4.24, 28.55], [-0.05, 5.17, 27.92], [-1.68, 6.1, 27.0], [-7.11, 7.47, 26.93], [-3.65, 5.44, 26.79], [-0.27, 3.54, 26.57], [-4.25, 7.55, 26.64], [-5.89, 8.54, 25.67], [-6.22, 12.28, 24.97], [-3.21, 5.21, 24.81], [0.17, 3.3, 24.6], [-6.21, 6.95, 24.36], [-0.32, 5.34, 24.14], [-2.04, 6.33, 23.51], [-3.76, 7.33, 22.87], [0.7, 2.98, 22.66], [-5.64, 6.62, 22.42], [-2.32, 4.72, 22.18], [-6.14, 8.67, 22.01], [1.8, 4.16, 21.36], [0.1, 5.09, 20.55], [-5.14, 6.34, 20.44], [-1.79, 4.41, 20.19], [-6.73, 10.79, 20.15], [-2.31, 6.47, 19.88], [-4.0, 7.5, 19.11], [-5.77, 8.51, 18.38], [-1.52, 4.18, 18.14], [-7.76, 7.89, 17.97], [-4.26, 5.94, 17.84], [1.58, 4.21, 17.79], [-2.68, 10.13, 28.99], [-4.22, 11.27, 29.1], [0.13, 6.82, 29.08], [-6.05, 10.49, 29.04], [-2.36, 8.25, 28.79], [3.06, 7.0, 28.55], [1.33, 7.93, 27.92], [-0.3, 8.86, 27.0], [-5.73, 10.23, 26.93], [-2.27, 8.2, 26.79], [1.11, 6.3, 26.57], [-2.87, 10.31, 26.64], [-4.51, 11.3, 25.67], [-4.84, 15.04, 24.97], [-1.83, 7.97, 24.81], [1.55, 6.06, 24.6], [-4.83, 9.7, 24.36], [1.06, 8.1, 24.14], [-0.66, 9.09, 23.51], [-2.38, 10.09, 22.87], [2.09, 5.74, 22.64], [-4.26, 9.38, 22.42], [-0.94, 7.47, 22.18], [-4.75, 11.43, 22.0], [3.2, 6.89, 21.33], [1.49, 7.86, 20.55], [-3.72, 9.05, 20.46], [-0.39, 7.14, 20.2], [-5.3, 13.53, 20.05], [-0.93, 9.21, 19.88], [-2.6, 10.23, 19.13], [-4.38, 11.18, 18.59], [-0.03, 6.78, 18.18], [-6.28, 10.53, 18.28], [-2.69, 8.56, 17.88], [2.8, 7.0, 17.89], [-1.31, 12.89, 28.99], [-2.84, 14.03, 29.1], [1.51, 9.58, 29.08], [-4.67, 13.25, 29.04], [-0.98, 11.01, 28.79], [0.3, 1.48, 28.55], [-1.43, 2.41, 27.92], [-3.06, 3.34, 27.0], [-4.35, 12.99, 26.93], [-0.9, 10.96, 26.79], [2.49, 9.06, 26.57], [-1.49, 13.07, 26.64], [-3.13, 14.06, 25.67], [-7.6, 9.52, 24.97], [-0.45, 10.73, 24.81], [2.93, 8.82, 24.6], [-3.45, 12.46, 24.36], [-1.7, 2.58, 24.14], [-3.42, 3.57, 23.51], [-1.0, 12.85, 22.87], [3.47, 8.49, 22.64], [-2.88, 12.14, 22.42], [0.44, 10.24, 22.18], [-3.38, 14.19, 22.01], [0.4, 1.35, 21.35], [-1.28, 2.36, 20.54], [-2.34, 11.86, 20.47], [0.97, 9.93, 20.23], [-3.94, 16.29, 20.02], [-3.7, 3.74, 19.86], [-1.27, 13.02, 19.07], [-2.97, 14.04, 18.34], [1.26, 9.75, 18.23], [-4.82, 13.21, 18.04], [-1.51, 11.35, 17.87], [0.11, 1.71, 17.8]], "relaxed_positions_A": [[-2.06, 6.21, 6.95], [-4.13, 4.14, 6.74], [-4.14, 4.14, 9.74], [-2.07, 6.21, 9.72], [-2.07, 6.23, 12.57], [-4.14, 4.16, 12.6], [-3.88, 4.02, 15.46], [-2.06, 6.32, 16.62], [-2.06, 10.35, 6.95], [-4.13, 8.28, 6.74], [-4.14, 8.28, 9.74], [-2.07, 10.35, 9.72], [-2.05, 10.36, 12.68], [-4.12, 8.29, 12.6], [-4.24, 8.41, 15.42], [-2.07, 10.41, 15.64], [-6.2, 6.21, 6.95], [-4.13, 12.42, 6.74], [-4.14, 12.42, 9.74], [-6.21, 6.21, 9.72], [-6.18, 6.21, 12.73], [-4.12, 12.43, 12.68], [-4.15, 12.52, 15.63], [-5.97, 6.08, 15.89], [-6.2, 10.35, 6.95], [-8.27, 8.28, 6.74], [-8.28, 8.28, 9.74], [-6.21, 10.35, 9.72], [-6.21, 10.36, 12.64], [4.15, 8.29, 12.59], [-3.94, 16.41, 15.45], [-6.33, 10.51, 15.57], [2.08, 6.21, 6.95], [0.01, 4.14, 6.74], [0.0, 4.14, 9.74], [2.07, 6.21, 9.72], [2.08, 6.24, 12.66], [0.02, 4.15, 12.57], [-0.09, 4.31, 15.38], [2.02, 6.31, 15.56], [-2.06, 2.07, 6.95], [0.01, 8.28, 6.74], [0.0, 8.28, 9.74], [-2.07, 2.07, 9.72], [-2.05, 2.08, 12.72], [0.01, 8.29, 12.68], [0.01, 8.43, 15.59], [-1.82, 2.02, 15.98], [-4.1, 7.35, 29.08], [-5.63, 8.49, 29.18], [-1.28, 4.04, 29.17], [-7.46, 7.72, 29.12], [-3.78, 5.47, 28.87], [1.65, 4.22, 28.63], [-0.09, 5.15, 28.0], [-1.71, 6.08, 27.08], [-7.14, 7.46, 27.02], [-3.69, 5.42, 26.87], [-0.3, 3.53, 26.65], [-4.28, 7.54, 26.73], [-5.92, 8.53, 25.75], [-6.25, 12.26, 25.05], [-3.24, 5.19, 24.89], [0.14, 3.28, 24.69], [-6.24, 6.93, 24.44], [-0.35, 5.32, 24.22], [-2.07, 6.32, 23.59], [-3.79, 7.31, 22.96], [0.65, 2.97, 22.72], [-5.67, 6.6, 22.49], [-2.35, 4.7, 22.26], [-6.18, 8.65, 22.09], [1.78, 4.14, 21.43], [0.06, 5.09, 20.65], [-5.18, 6.31, 20.5], [-1.82, 4.38, 20.29], [-6.76, 10.78, 20.21], [-2.35, 6.44, 19.97], [-4.03, 7.47, 19.21], [-5.81, 8.48, 18.48], [-1.49, 4.17, 18.26], [-7.78, 7.85, 18.01], [-4.28, 5.91, 17.93], [1.53, 4.14, 17.87], [-2.72, 10.11, 29.08], [-4.25, 11.25, 29.18], [0.1, 6.8, 29.17], [-6.08, 10.48, 29.12], [-2.4, 8.23, 28.87], [3.03, 6.98, 28.63], [1.29, 7.91, 28.0], [-0.33, 8.84, 27.08], [-5.76, 10.22, 27.02], [-2.31, 8.18, 26.87], [1.08, 6.29, 26.65], [-2.9, 10.3, 26.73], [-4.54, 11.29, 25.75], [-4.87, 15.02, 25.05], [-1.86, 7.95, 24.89], [1.52, 6.04, 24.69], [-4.86, 9.69, 24.44], [1.03, 8.08, 24.22], [-0.69, 9.08, 23.59], [-2.41, 10.07, 22.96], [2.05, 5.73, 22.71], [-4.29, 9.36, 22.49], [-0.97, 7.45, 22.26], [-4.79, 11.4, 22.09], [3.16, 6.87, 21.39], [1.45, 7.85, 20.65], [-3.76, 9.05, 20.52], [-0.43, 7.13, 20.3], [-5.34, 13.51, 20.09], [-0.95, 9.2, 19.91], [-2.63, 10.22, 19.19], [-4.41, 11.15, 18.61], [-0.08, 6.77, 18.32], [-6.3, 10.47, 18.33], [-2.78, 8.54, 17.96], [2.78, 6.9, 17.87], [-1.34, 12.87, 29.08], [-2.87, 14.01, 29.18], [1.48, 9.56, 29.17], [-4.7, 13.24, 29.12], [-1.02, 10.99, 28.87], [0.27, 1.46, 28.63], [-1.47, 2.39, 28.0], [-3.09, 3.32, 27.08], [-4.38, 12.98, 27.02], [-0.93, 10.94, 26.87], [2.46, 9.04, 26.65], [-1.52, 13.06, 26.73], [-3.16, 14.05, 25.75], [-7.63, 9.5, 25.05], [-0.48, 10.71, 24.89], [2.9, 8.8, 24.69], [-3.48, 12.45, 24.44], [-1.73, 2.56, 24.22], [-3.45, 3.56, 23.59], [-1.03, 12.83, 22.96], [3.42, 8.48, 22.71], [-2.91, 12.12, 22.49], [0.41, 10.22, 22.26], [-3.41, 14.17, 22.1], [0.37, 1.34, 21.42], [-1.32, 2.35, 20.62], [-2.39, 11.84, 20.52], [0.94, 9.9, 20.29], [-4.01, 16.27, 20.07], [-3.73, 3.72, 19.89], [-1.31, 13.0, 19.14], [-3.02, 14.01, 18.39], [1.31, 9.71, 18.3], [-4.87, 13.17, 18.05], [-1.53, 11.34, 17.93], [0.08, 1.67, 17.85]], "largest_force_eV_per_A": 0.035}, "run_times": ["structure search with the learned potential PET-MAD and D3 (156 atoms): 358 s on 16 vCPUs (AMD EPYC).", "r²SCAN+rVV10 relaxation of a slab in our DFT code, 5 runs (48 to 156 atoms): 47 to 1,130 s each on 16 vCPUs (AMD EPYC, Intel Xeon).", "r²SCAN+rVV10 single point of a slab in our DFT code, 5 runs (48 to 156 atoms): 65 to 595 s each on 16 vCPUs (AMD EPYC, Intel Xeon)."]}